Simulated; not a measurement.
{"formula": "CaIr4Zn8", "space_group": "I4/mmm", "property": "plasma frequency and Fermi velocity", "method": {"name": "r²SCAN", "program": "The DFT code and BoltzTraP2 26.3.1", "known_error": "In our tests on 28 metals, its plasma frequencies missed the measured ones by 13% in the median and were mostly too high, most of all in the magnets Fe and FeSn, at 1.7 and 2.6 times the measured."}, "notes": ["BoltzTraP2 interpolated the bands from 714 irreducible k-points. The sums over the Fermi surface are at 300 K, without spin–orbit coupling. The plasma frequency is Drude's, unscreened. All electrons are taken to have one mean free path λ, which isn't calculated. Correlations that make electrons heavier are left out."], "structure": {"cell": {"a": 8.547, "c": 5.575}, "sites": [["Ca", "2a", 0, 0, 0], ["Ir", "8f", 0.25, 0.25, 0.25], ["Zn", "8i", 0.3262, 0, 0], ["Zn", "8j", 0.2671, 0.5, 0]], "relaxed_in": "r²SCAN", "starting_structure": "a calculated one from the Alexandria database"}, "values": {"plasma_frequency_eV": 5.68, "rms_fermi_velocity_1e5_m_per_s": 7.89, "resistivity_times_mean_free_path_1e-16_ohm_m2": 12.6, "lowest_plasma_frequency_eV": 4.63, "highest_plasma_frequency_eV": 6.14, "resistivity_times_mean_free_path_along_best_axis_1e-16_ohm_m2": 11.1, "resistivity_times_mean_free_path_along_worst_axis_1e-16_ohm_m2": 17.0}, "ground_state": {"method": "r²SCAN", "program": "dft", "energy_above_hull_meV_per_atom": 0, "magnetic_order": "none"}, "notes_on_the_results": {"notes": ["The plasma frequency is 6.14 eV in the ab plane and 4.63 along c, with a root mean square of 5.68. On their own k-mesh, these sums have 0.31 states per eV and atom at the Fermi level.", "The resistivity times λ is 11.1 × 10⁻¹⁶ Ω m² in the ab plane and 17.0 along c, with a harmonic mean of 12.6."]}, "run_times": {"this_property": ["r²SCAN single point with band energies (13 atoms, 256 k-points, bands at 46 k-points): 26 s on 4 vCPUs (AMD EPYC).", "r²SCAN single point with band energies, 6 runs (13 atoms, 256 k-points): from 12 s (bands at 120 k-points) to 40 s (bands at 714 k-points) on 16 vCPUs (AMD EPYC), summing to 2.4 min.", "BoltzTraP2, band interpolation and Boltzmann transport, 4 runs (13 atoms, 6 bands): from 9 s (120 irreducible k-points) to 12 s (714 irreducible k-points) on 4 vCPUs (AMD EPYC), summing to 41 s.", "Together these used 43 vCPU-minutes."]}}